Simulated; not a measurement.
{"material": "amorphous Si₀.₇Ta₀.₃O₁.₈₄N₀.₂ on 4H-SiC", "family": "amorphous insulators on GaN and silicon carbide", "design": {"channel": "4H-SiC", "host": "Si", "guest": "Ta", "share": 0.3, "nitrogen": 0.1}, "what": "one cell of amorphous Si₀.₇Ta₀.₃O₁.₈₄N₀.₂", "formula": "Ta11N7O67Si25", "method": "Quenched from the melt with the learned potential PET-MAD, which also gave the vibrations, and relaxed with its cell in r²SCAN (our DFT code). The gap with vibrations is from one snapshot, so its difference from the gap at rest is noisy. A gap is at Γ. It passes over one filled level for every 20 anions, and up to as many empty ones that are spread over fewer than ten atoms. The optical permittivity is from r²SCAN in VASP.", "check_against_measurements": {"summary": "Barriers for holes were compared with 18 photoemission values from three groups, mostly of simple oxides on GaN. A change of insulator within one group's values was 0.63 eV off, against 1.03 eV for predicting no change, but among the metal oxides alone it was hardly better than predicting no change. Barriers for electrons failed the same check (1.6 eV off, no better than no change), and oxynitrides, the interface's own dipole and the other properties are unchecked.", "properties": {"barrier for holes": {"bar": "missed, with an error in a change of 0.63 eV, where 0.5 was allowed and predicting no change gives 1.03", "least_change_taken_as_resolved": "0.65 eV"}}, "failed": {"barrier for electrons": "an error in a change of 1.63 eV, against a bar of 0.50 and 1.60 for predicting no change"}}, "known_limit": "Against 12 measured cases on GaN and SiC, ten of this method's conduction edges were within about 0.8 eV, as often high as low. MgO's was about 3 eV too low, and that of an oxide of Al and Ti 1.5 eV too high. So a change in the barrier for electrons between insulators was no better than predicting none.", "caveats": ["By our own rule, a cell is partly crystallised if its cations' strongest Bragg peak is over half a perfect crystal's. Glassy ones have 0.15 to 0.4 of it, and some lie between.", "The hybrid's gaps of these glasses can miss those of real films by about 2 eV either way. Silica's is 9.9 eV against a measured 8.9 (Afanas'ev and Stesmans, 2000), and MgO's barriers on GaN are 2.3 eV for holes and 0.1 for electrons, against a measured 1.2 and 2.8 (Supardan and colleagues, 2019)."], "quench_ps": 13.8, "partly_crystallised": false, "density_g_cm3": 3.655, "optical_permittivity_zz": 2.583, "gap_ev": {"r2scan": 3.783, "hse06": 4.786, "dielectric_dependent_pbe0": 6.785, "dielectric_dependent_pbe0_with_vibrations": 6.384}, "cations": {"Si": {"anions_around": 4.04, "median_bond_angstrom": 1.633}, "Ta": {"anions_around": 5.091, "median_bond_angstrom": 1.926}}, "largest_force_left_ev_angstrom": 0.027, "structure_from_learned_potential": {"lattice_angstrom": [[12.171, 0.0, 0.0], [0.0, 12.171, 0.0], [0.0, 0.0, 12.171]], "sites_fractional": [["Ta", 0.8116, 0.9019, 0.4648], ["O", 0.6709, 0.8793, 0.5236], ["O", 0.9239, 0.377, 0.6535], ["Ta", 0.9296, 0.7683, 0.9705], ["Si", 0.3523, 0.2829, 0.502], ["Ta", 0.2017, 0.6785, 0.7473], ["O", 0.462, 0.5832, 0.0498], ["Si", 0.3039, 0.0413, 0.8796], ["Si", 0.1574, 0.6064, 0.4837], ["O", 0.0164, 0.2718, 0.4332], ["Si", 0.7535, 0.5478, 0.4329], ["O", 0.3924, 0.999, 0.9711], ["O", 0.4211, 0.3838, 0.4483], ["Si", 0.7789, 0.9268, 0.1633], ["Si", 0.5423, 0.1318, 0.4592], ["Si", 0.5515, 0.4412, 0.6858], ["O", 0.648, 0.1295, 0.8116], ["O", 0.2382, 0.6312, 0.3683], ["Si", 0.3066, 0.462, 0.6407], ["O", 0.8894, 0.8276, 0.8324], ["O", 0.6536, 0.9612, 0.1279], ["O", 0.5879, 0.2424, 0.3957], ["N", 0.4875, 0.5912, 0.364], ["Si", 0.9731, 0.0926, 0.1424], ["O", 0.9075, 0.629, 0.9855], ["O", 0.7303, 0.2714, 0.0028], ["Si", 0.8667, 0.4078, 0.7682], ["O", 0.2434, 0.9558, 0.5729], ["O", 0.2862, 0.5287, 0.5237], ["O", 0.0624, 0.0143, 0.0866], ["O", 0.4427, 0.9538, 0.1797], ["O", 0.8371, 0.8363, 0.0842], ["N", 0.8785, 0.4925, 0.4215], ["O", 0.0453, 0.6644, 0.4317], ["Ta", 0.6245, 0.2627, 0.8793], ["Ta", 0.1244, 0.2074, 0.3478], ["O", 0.7364, 0.7289, 0.725], ["O", 0.872, 0.8553, 0.6062], ["O", 0.7435, 0.9494, 0.7532], ["O", 0.177, 0.0671, 0.3942], ["Si", 0.0277, 0.782, 0.3805], ["O", 0.6011, 0.3694, 0.5866], ["O", 0.7425, 0.5883, 0.5608], ["N", 0.25, 0.8857, 0.1171], ["O", 0.4398, 0.7978, 0.029], ["Si", 0.8129, 0.8378, 0.7241], ["O", 0.8533, 0.115, 0.8664], ["O", 0.3377, 0.4338, 0.2431], ["O", 0.2474, 0.2673, 0.4234], ["O", 0.3371, 0.0133, 0.7565], ["Si", 0.4642, 0.7013, 0.1182], ["O", 0.774, 0.2732, 0.497], ["O", 0.1682, 0.6815, 0.5937], ["Si", 0.1432, 0.9248, 0.0318], ["O", 0.6353, 0.1197, 0.5564], ["O", 0.0843, 0.8817, 0.448], ["Ta", 0.5715, 0.9141, 0.2578], ["O", 0.3459, 0.6869, 0.1857], ["O", 0.0735, 0.8149, 0.0119], ["N", 0.565, 0.744, 0.2024], ["O", 0.8566, 0.0347, 0.1599], ["O", 0.3227, 0.2767, 0.0899], ["O", 0.6709, 0.4458, 0.402], ["Si", 0.3822, 0.9115, 0.069], ["N", 0.8327, 0.0506, 0.4605], ["O", 0.2799, 0.8769, 0.3649], ["O", 0.7631, 0.3268, 0.8057], ["O", 0.3017, 0.1753, 0.8965], ["O", 0.9546, 0.1994, 0.059], ["Si", 0.7682, 0.1428, 0.5379], ["Si", 0.7366, 0.6016, 0.6916], ["Si", 0.2568, 0.3678, 0.1631], ["Ta", 0.8701, 0.2476, 0.9422], ["O", 0.7053, 0.651, 0.3609], ["O", 0.1896, 0.9835, 0.9204], ["Si", 0.1982, 0.9487, 0.451], ["Ta", 0.3334, 0.5253, 0.9822], ["O", 0.2232, 0.4679, 0.0751], ["Si", 0.7658, 0.0768, 0.768], ["O", 0.8152, 0.1392, 0.6639], ["Si", 0.3393, 0.9142, 0.661], ["O", 0.077, 0.7041, 0.8149], ["O", 0.0953, 0.4842, 0.5062], ["O", 0.2849, 0.6321, 0.895], ["Si", 0.6548, 0.3338, 0.4679], ["O", 0.9454, 0.3655, 0.8727], ["O", 0.7372, 0.899, 0.2924], ["Si", 0.3689, 0.2652, 0.9661], ["O", 0.4238, 0.171, 0.5102], ["N", 0.4561, 0.8968, 0.5968], ["O", 0.3051, 0.3293, 0.6196], ["O", 0.3626, 0.3903, 0.9126], ["O", 0.5001, 0.2362, 0.9681], ["O", 0.5402, 0.8045, 0.3914], ["O", 0.6249, 0.5415, 0.7301], ["Ta", 0.9653, 0.4046, 0.5033], ["O", 0.4323, 0.4935, 0.6717], ["O", 0.2896, 0.8088, 0.7312], ["O", 0.2245, 0.5143, 0.7279], ["Si", 0.5792, 0.6856, 0.3304], ["Ta", 0.2422, 0.7851, 0.2487], ["Si", 0.5404, 0.8999, 0.4962], ["O", 0.9023, 0.8133, 0.3688], ["O", 0.0904, 0.7778, 0.2575], ["O", 0.833, 0.535, 0.7585], ["O", 0.5449, 0.3539, 0.788], ["O", 0.0193, 0.1372, 0.2548], ["N", 0.5396, 0.0073, 0.3931], ["O", 0.1592, 0.305, 0.2254], ["Ta", 0.3641, 0.5135, 0.3764]]}, "structure_after_r2scan": {"lattice_angstrom": [[12.652, 0.179, 0.518], [0.179, 11.943, 0.129], [0.518, 0.129, 11.638]], "sites_fractional": [["Ta", 0.8004, 0.8831, 0.4587], ["O", 0.6593, 0.8633, 0.5227], ["O", 0.9091, 0.3838, 0.66], ["Ta", 0.9617, 0.7609, 0.96], ["Si", 0.3472, 0.2721, 0.502], ["Ta", 0.2048, 0.6854, 0.7542], ["O", 0.491, 0.5883, 0.0172], ["Si", 0.3118, 0.0656, 0.8681], ["Si", 0.1673, 0.608, 0.485], ["O", 0.0195, 0.2702, 0.4651], ["Si", 0.757, 0.5421, 0.4257], ["O", 0.3999, 0.0144, 0.9511], ["O", 0.4161, 0.3703, 0.4348], ["Si", 0.7978, 0.9245, 0.1628], ["Si", 0.5438, 0.1261, 0.4551], ["Si", 0.5402, 0.4305, 0.6898], ["O", 0.6402, 0.1166, 0.847], ["O", 0.2482, 0.6289, 0.3564], ["Si", 0.3064, 0.4586, 0.6449], ["O", 0.8783, 0.7779, 0.8295], ["O", 0.6818, 0.9755, 0.1228], ["O", 0.5932, 0.2376, 0.3872], ["N", 0.4942, 0.5814, 0.3437], ["Si", 0.9788, 0.0971, 0.1619], ["O", 0.9522, 0.6294, 0.0228], ["O", 0.713, 0.2616, 0.0259], ["Si", 0.8422, 0.4087, 0.7804], ["O", 0.2403, 0.9643, 0.562], ["O", 0.2896, 0.5253, 0.5203], ["O", 0.0821, 0.0252, 0.1168], ["O", 0.4594, 0.9565, 0.1604], ["O", 0.8598, 0.8456, 0.0692], ["N", 0.8851, 0.4975, 0.4212], ["O", 0.0601, 0.6706, 0.4381], ["Ta", 0.6124, 0.258, 0.9031], ["Ta", 0.1219, 0.2155, 0.3568], ["O", 0.7051, 0.7258, 0.7344], ["O", 0.8516, 0.8333, 0.6058], ["O", 0.7439, 0.9337, 0.7854], ["O", 0.1783, 0.0657, 0.3692], ["Si", 0.0365, 0.7877, 0.379], ["O", 0.5906, 0.3673, 0.5778], ["O", 0.7301, 0.5838, 0.559], ["N", 0.2665, 0.8881, 0.1036], ["O", 0.4603, 0.8088, 0.0029], ["Si", 0.7984, 0.8166, 0.7363], ["O", 0.842, 0.1087, 0.8786], ["O", 0.3466, 0.435, 0.2227], ["O", 0.2445, 0.2543, 0.4336], ["O", 0.333, 0.0308, 0.7372], ["Si", 0.4868, 0.7043, 0.0887], ["O", 0.7637, 0.2578, 0.4964], ["O", 0.1805, 0.6885, 0.5944], ["Si", 0.1566, 0.9415, 0.0351], ["O", 0.6223, 0.1085, 0.5595], ["O", 0.0857, 0.888, 0.4469], ["Ta", 0.5811, 0.9142, 0.2388], ["O", 0.3575, 0.6763, 0.1472], ["O", 0.0845, 0.8417, 0.0034], ["N", 0.5741, 0.7426, 0.1802], ["O", 0.8744, 0.0254, 0.1896], ["O", 0.2836, 0.2815, 0.0866], ["O", 0.689, 0.4364, 0.3886], ["Si", 0.3957, 0.9202, 0.0512], ["N", 0.8181, 0.0326, 0.4595], ["O", 0.2815, 0.8689, 0.3545], ["O", 0.746, 0.3215, 0.8175], ["O", 0.321, 0.2014, 0.8782], ["O", 0.9446, 0.1926, 0.0647], ["Si", 0.7521, 0.1273, 0.5419], ["Si", 0.7107, 0.5978, 0.6965], ["Si", 0.2439, 0.3881, 0.1655], ["Ta", 0.8515, 0.2413, 0.9596], ["O", 0.7054, 0.6436, 0.3475], ["O", 0.1994, 0.0196, 0.9252], ["Si", 0.1979, 0.9499, 0.4392], ["Ta", 0.3418, 0.5558, 0.0013], ["O", 0.2168, 0.4987, 0.0868], ["Si", 0.7558, 0.0646, 0.7911], ["O", 0.7918, 0.1242, 0.6714], ["Si", 0.3304, 0.9229, 0.651], ["O", 0.0777, 0.7088, 0.8291], ["O", 0.1019, 0.4887, 0.5148], ["O", 0.2929, 0.6493, 0.8947], ["Si", 0.6571, 0.3252, 0.46], ["O", 0.9154, 0.3689, 0.8857], ["O", 0.7391, 0.876, 0.2867], ["Si", 0.3636, 0.2835, 0.9704], ["O", 0.4236, 0.1617, 0.5075], ["N", 0.4433, 0.884, 0.5859], ["O", 0.3021, 0.3242, 0.6266], ["O", 0.3678, 0.4161, 0.9299], ["O", 0.4848, 0.2476, 0.9994], ["O", 0.5431, 0.7969, 0.3778], ["O", 0.6037, 0.5329, 0.7352], ["Ta", 0.9722, 0.4181, 0.511], ["O", 0.4253, 0.4842, 0.6738], ["O", 0.2742, 0.8233, 0.7351], ["O", 0.2252, 0.5195, 0.7372], ["Si", 0.5857, 0.6774, 0.313], ["Ta", 0.2528, 0.7764, 0.2362], ["Si", 0.5389, 0.8886, 0.4878], ["O", 0.9161, 0.8118, 0.3612], ["O", 0.1081, 0.7793, 0.2498], ["O", 0.8012, 0.5361, 0.7712], ["O", 0.5382, 0.335, 0.7925], ["O", 0.0125, 0.1661, 0.2674], ["N", 0.5469, 0.0024, 0.3825], ["O", 0.1504, 0.3416, 0.2535], ["Ta", 0.373, 0.5071, 0.3635]]}, "run_times": ["r²SCAN and HSE06 on the channel's crystal in our DFT code (8 atoms): 8 s on 16 vCPUs (Intel Xeon).", "melt, quench and vibrations of the glass with PET-MAD, 6 runs (110 atoms): 2,217 to 2,674 s each on 4 vCPUs (AMD EPYC).", "r²SCAN relaxation of the glass in our DFT code, 6 runs (110 atoms): 264 to 508 s each on 16 vCPUs (AMD EPYC, Intel Xeon).", "levels of the glass in our DFT code, once with HSE06 and twice with dielectric-dependent PBE0, 6 runs (110 atoms): 208 to 388 s each on 16 vCPUs (AMD EPYC, Intel Xeon).", "melt and quench of the insulator on the channel with PET-MAD, 10 runs (283 atoms): 765 to 2,012 s each on 16 vCPUs (AMD EPYC, Intel Xeon).", "r²SCAN relaxation of the stack in our DFT code, 10 runs (379 atoms): 174 to 486 s each on 16 vCPUs (AMD EPYC, Intel Xeon)."]}